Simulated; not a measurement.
{"formula": "Ag2PdO2", "space_group": "Immm", "property": "an insulator's gap by GW with its levels iterated, and r²SCAN's screening held", "method": {"name": "evGW₀, starting from the crystal as relaxed in r²SCAN", "program": "VASP 6.6.1; our DFT code", "as_run": ["evGW₀, by VASP on top of our DFT code's G₀W₀, on the structure that r²SCAN relaxed in our DFT code, without spin–orbit coupling or phonons. The levels in G are iterated, while the orbitals and the screening stay r²SCAN's."], "by_quantity": ["band gap, least direct gap: evGW₀"], "in_general": "The quasiparticle levels are put back into the Green's function until they reproduce themselves, while the orbitals and the screening stay r²SCAN's. That suits s and p semiconductors, and fails where r²SCAN's bands are poor. Spin–orbit coupling and phonons are left out. On nine simple solids it missed measured gaps, with phonons' effect removed, by 0.1 eV on average and 0.4 at worst. Our DFT code calculates the first step and VASP the further cycles. Our own scripts extrapolate the first step in plane waves and k-points, add the cycles' change, and interpolate onto denser bands."}, "notes": ["evGW₀, by VASP on top of our DFT code's G₀W₀, on the structure that r²SCAN relaxed in our DFT code, without spin–orbit coupling or phonons. The levels in G are iterated, while the orbitals and the screening stay r²SCAN's."], "structure": {"cell": {"a": 3.01, "b": 4.554, "c": 9.938}, "sites": [["Ag", "4i", 0, 0, 0.3576], ["Pd", "2a", 0, 0, 0], ["O", "4j", 0.5, 0, 0.1392]], "relaxed_in": "r²SCAN", "starting_structure": "a measured one from the Crystallography Open Database"}, "values": {"band_gap_by_evGW₀_in_eV": 1.0, "least_direct_gap_by_evGW₀_in_eV": 1.82}, "notes_on_the_results": {"notes": ["Band gap by evGW₀: 1.00 eV, indirect, from the zone-boundary point k = (0.5, 0.5, 0.5) to Γ. The least direct gap is 1.82 eV, at Γ. Here k is in the reciprocal axes of the conventional cell.", "Between the two edge states r²SCAN gives a gap of 0.26 eV, one step of GW from it gives 0.90 and evGW₀ gives 1.00.", "One step keeps only the share Z of the correction, 0.72 at the top and 0.76 at the bottom, and iterating the levels restores part of the rest.", "Convergence: the first step is our DFT code's, extrapolated in its k-mesh and basis, with a remainder that is fitted to higher cutoffs in small cells. What the cycles add to it is VASP's, on 48 k-points with the screening cut off at 100 eV. The numerical error is about ±0.09 eV, its largest part from the first step's extrapolations."], "on_the_method": {"caveats": ["The numerical error is about ±0.09 eV, its largest part from the first step's extrapolations."], "uncertainty_of_the_calculation": {"band gap": "0.09 eV"}}}, "run_times": {"this_calculation": ["Our DFT code, G₀W₀@r²SCAN quasiparticle energies with their ground state, 5 runs (5 atoms): from 5 s (9 k-points, 189 bands, 100 eV screening cutoff) to 4.2 min (9 k-points, 1,271 bands, 400 eV screening cutoff) on 4 vCPUs (AMD EPYC), summing to 8.8 min.", "Our DFT code, G₀W₀@r²SCAN quasiparticle energies with their ground state (5 atoms, 243 k-points, 189 bands, 100 eV screening cutoff): 3.8 min on 16 vCPUs (AMD EPYC).", "Our DFT code, r²SCAN single point with band energies, 2 runs (5 atoms, 320 k-points): 3 s (bands at 8 k-points) and 5 s (bands at 69 k-points) on 4 vCPUs (AMD EPYC)."]}}